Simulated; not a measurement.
{"formula": "CaAlSiN3", "space_group": "Cc", "property": "the gap in a hybrid made for molecules, with unscreened exchange at long range", "method": {"name": "a long-range corrected hybrid, starting from the crystal as relaxed in r²SCAN", "program": "dft", "settings": {"hybrid": "LC-wPBE"}, "run_in": "LC-ωPBE", "as_run": ["The DFT code calculated the crystal as relaxed in r²SCAN, with no atom moved, in LC-ωPBE, which has no exact exchange at short range and 100% at long range, on PBE."], "in_general": "CAM-B3LYP (Yanai et al., 2004) and LC-ωPBE (Vydrov and Scuseria, 2006) lack a crystal's screening. Spin–orbit coupling and zero-point motion are left out. Allowing for those, in our tests CAM-B3LYP's gaps were 1 to 3 eV too wide in semiconductors and main-group oxides, and LC-ωPBE's 4 to 5, reaching 5 and 7 with partly filled d shells. CAM-B3LYP was within about 1 eV in alkali halides and alkaline-earth fluorides. The DFT code gives the levels and the moments. Our own scripts find the band edges, taking levels between the k-mesh's points from a like hybrid of shorter range.", "caveats": ["Al and Si are usually mixed on one site. Here they are ordered, in Cc."]}, "notes": ["The DFT code calculated the crystal as relaxed in r²SCAN, with no atom moved, in LC-ωPBE, which has no exact exchange at short range and 100% at long range, on PBE."], "values": {"band_gap_by_LC-ωPBE_in_eV": 10.07}, "structure": {"cell": {"a": 9.85, "b": 5.648, "c": 5.041, "beta": 90.12}, "sites": [["Ca", "4a", 0, 0.1874, 0], ["Al", "4a", 0.1765, 0.3407, 0.4675], ["Si", "4a", 0.3278, 0.1569, 0.9725], ["N", "4a", -0.0051, 0.2535, 0.5072], ["N", "4a", 0.2164, 0.3604, 0.1046], ["N", "4a", 0.2921, 0.1157, 0.6307]], "relaxed_in": "r²SCAN", "starting_structure": "a guess, made by putting its elements into the structure of NaSi2N3 from the Materials Project"}, "notes_on_the_results": {"notes": ["Band gap (LC-ωPBE): 10.07 eV, indirect, from a point near k = (0, 0, 0.17) to Γ. At their nearest, the two edges' k-points lie 0.21 Å⁻¹ apart. The least direct gap is 10.10 eV, at Γ. r²SCAN's own gap is 3.82 eV, and its least direct gap is 3.84 eV. Here k is in the reciprocal axes of the conventional cell."]}, "run_times": {"this_calculation": ["LC-ωPBE single point (12 atoms, 36 k-points): 21 s on 16 vCPUs (AMD EPYC).", "The DFT code, double-range-separated hybrid single point with band energies (12 atoms, 36 k-points, bands at 3 k-points): 30 s on 16 vCPUs (Intel Xeon).", "Together these used 14 vCPU-minutes."]}}